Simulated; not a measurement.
{"material": "amorphous Si₄₄C₂₆H₂₄O₆ at 2.116 g/cm³", "nominal_atomic_percent": {"C": 26.0, "H": 24.0, "O": 6.0, "Si": 44.0}, "how_its_cells_were_made": "Learned potentials (NEPs) cooled 6 melts of about 117 atoms (starting temperature 3000 to 3800 K) at 7.3 to 120 K/ps, at the stated density. Of several coolings of each, the amorphous one of lowest energy was annealed by the learned potential PET-MAD. The amorphous ones were 6 from the NEP fitted to PBEsol. VASP, in r²SCAN+rVV10 without spin, then relaxed each glass's atoms at 0 K. Springs hindered gas molecules from forming while it was hot, and O from bonding to C or H. The density is an input. So fast a quench leaves far more dangling bonds than a real film has, and the composition may really crystallise or unmix.", "cell": "Number 6 of 6. One cell's values scatter about the glass's.", "atoms_in_the_cell": {"C": 30, "H": 28, "O": 7, "Si": 51}, "structure": {"method": "A learned potential's quench, last relaxed in r²SCAN+rVV10 by our DFT code.", "cubic_cell_side_angstrom": 11.49, "positions_angstrom": {"C": [[9.77, 6.61, 11.02], [1.11, 1.84, 8.18], [3.09, 8.63, 11.36], [1.12, 9.39, 2.3], [0.09, 4.7, 1.44], [1.3, 9.88, 7.24], [0.82, 5.35, 4.61], [0.45, 9.2, 10.05], [11.0, 3.08, 5.8], [1.31, 6.23, 10.47], [11.07, 4.1, 9.79], [2.13, 3.16, 10.88], [2.21, 6.93, 2.54], [4.12, 2.2, 8.5], [8.49, 5.77, 8.6], [2.67, 7.71, 8.44], [2.98, 0.49, 6.13], [9.98, 9.8, 0.66], [4.66, 9.52, 6.84], [1.93, 4.52, 7.96], [3.37, 9.06, 4.41], [11.46, 6.82, 7.7], [11.1, 1.03, 10.74], [2.16, 0.01, 0.41], [9.52, 6.34, 5.59], [0.38, 8.2, 4.95], [10.6, 7.1, 2.59], [5.12, 11.14, 4.04], [2.65, 3.07, 5.72], [2.96, 10.85, 9.06]], "H": [[4.98, 0.66, 10.56], [4.05, 2.61, 1.29], [5.28, 2.2, 5.96], [9.14, 9.19, 0.3], [0.39, 10.91, 4.85], [5.58, 7.51, 5.07], [7.7, 10.94, 1.72], [7.15, 7.03, 4.34], [7.58, 0.93, 3.75], [6.72, 2.39, 9.45], [8.65, 2.28, 0.12], [4.16, 6.27, 10.28], [6.2, 6.87, 7.74], [9.56, 0.72, 6.16], [8.3, 2.78, 6.32], [8.31, 3.16, 2.89], [7.22, 10.42, 7.62], [4.98, 6.54, 2.49], [7.64, 10.16, 4.65], [8.46, 4.24, 10.86], [9.52, 10.61, 9.57], [5.31, 2.28, 3.1], [7.41, 10.14, 10.67], [10.65, 0.94, 4.11], [6.83, 0.51, 5.96], [9.65, 10.98, 3.13], [9.23, 8.77, 4.3], [10.26, 9.89, 6.31]], "O": [[7.01, 5.15, 6.11], [9.14, 8.2, 8.38], [9.74, 2.07, 8.28], [5.84, 4.49, 8.37], [4.96, 3.71, 10.72], [3.6, 4.81, 3.73], [3.57, 5.02, 1.06]], "Si": [[1.15, 3.18, 6.83], [10.58, 4.71, 4.95], [3.98, 10.58, 5.45], [7.86, 5.84, 4.88], [9.91, 5.8, 1.41], [9.6, 2.12, 6.64], [6.87, 11.43, 4.6], [0.04, 7.52, 10.97], [9.64, 6.82, 7.46], [8.84, 4.53, 3.19], [4.35, 7.99, 5.73], [9.45, 4.97, 10.01], [4.32, 1.15, 3.17], [4.49, 0.42, 9.16], [6.51, 9.02, 10.23], [10.19, 7.65, 4.34], [9.18, 11.13, 1.73], [9.88, 1.62, 0.65], [0.89, 6.75, 5.97], [5.85, 10.19, 8.15], [11.46, 2.83, 1.92], [0.18, 9.8, 5.82], [0.86, 8.43, 8.38], [11.08, 8.63, 1.62], [3.71, 3.6, 0.27], [3.94, 2.08, 6.62], [3.88, 11.44, 1.16], [3.68, 5.84, 2.47], [1.94, 8.15, 1.21], [4.35, 9.78, 2.97], [2.14, 10.11, 10.58], [10.67, 10.58, 10.51], [0.66, 5.93, 2.82], [3.09, 9.39, 7.84], [2.37, 1.57, 4.62], [2.67, 4.78, 5.1], [2.44, 2.97, 9.0], [5.48, 3.19, 9.26], [0.83, 4.56, 11.2], [6.88, 5.54, 7.71], [11.07, 2.22, 9.24], [2.97, 6.39, 6.87], [0.11, 2.08, 4.2], [8.44, 7.39, 9.69], [1.85, 0.14, 7.68], [4.77, 9.24, 0.62], [1.22, 1.61, 0.18], [1.67, 11.14, 2.26], [2.95, 7.12, 10.14], [1.78, 8.42, 3.75], [0.66, 5.45, 8.83]]}}, "density": {"method": "It's an input.", "g_per_cm3": 2.12}, "pressure": {"method": "The static pressure at that density, in r²SCAN+rVV10 by our DFT code.", "known_error": "It was within 1.5 GPa of VASP's in 19 films. It depends on the quench, and isn't a prediction of a deposited film's stress.", "gpa": -2.6}, "thermal_conductivity": {"method": "Calculated by the harmonic theory of Allen and Feldman, in r²SCAN+rVV10 without spin, by our plane-wave PAW DFT code. That relaxed the cell's atoms again at its volume, to 0.003 eV/Å, and found its force constants by perturbation theory, at 500 eV and the k-point (¼, ¼, ¼). They were interpolated to 4×4×4 wavevectors, with the long-ranged forces of the Born charges. A mode's diffusivity sums its couplings to the others by the heat flux, and we gave that sum's delta function a Gaussian's standard deviation of 1.6 meV, which is four spacings of the lower half of the modes. The modes have Bose–Einstein statistics, and the structure is frozen at every temperature. Anharmonicity, the long free paths of sound waves, any electrons' heat and a film's interfaces are left out.", "known_error": "It failed its check, and can read far too low. For 17 films of silicon nitride, silicon and carbon at room temperature, it gave a median 0.7 of the measured value, and 0.4 to 1.0 for eight in ten. It told them apart no better than one constant does. Hydrogenated silicon came out at a third of the measured value, and a bulk diamond-like carbon at under a tenth. Three carbon films read 0.8 to 1.5 at room temperature, and 0.4 to 0.9 at 100 K.", "cautions": ["Some of these results are doubtful; see the notes after them."], "at_300_k_w_per_m_k": 0.621, "along_x_y_and_z_at_300_k_w_per_m_k": [0.325, 0.665, 0.872], "by_temperature_w_per_m_k": {"100 K": 0.294, "150 K": 0.421, "200 K": 0.51, "250 K": 0.574, "300 K": 0.621, "400 K": 0.682, "500 K": 0.718, "600 K": 0.74}, "notes_on_the_results": {"cautions": ["In this cell, halving or doubling the Gaussian changes the value at 100 K by 13%."]}}, "dielectric_response": {"method": "Perturbation theory in r²SCAN+rVV10 by our DFT code, on a shifted 2×2×2 mesh, with the ions' part from the harmonic modes at Γ. One soft mode can dominate that part in a cell.", "known_error": "These weren't checked against measurements, and defect levels in a quenched cell's gap can inflate them. In 16 cells the electronic constant was a median 7% above that of a method in VASP, and the static one 11%.", "electronic_dielectric_constant": 5.86, "static_dielectric_constant": 8.48, "mean_born_charges_e": {"C": -2.4, "H": -0.46, "O": -2.19, "Si": 1.97}}, "run_times": ["r²SCAN+rVV10 relaxation, perturbation theory with a field and Allen–Feldman sums in our DFT code (116 atoms): 891 s on 16 vCPUs (AMD EPYC)."]}